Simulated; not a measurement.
{"formula": "K2CaH4", "space_group": "I4/mmm", "property": "spin–orbit splittings at the band edges", "method": {"name": "r²SCAN with spin–orbit coupling", "program": "dft", "known_error": "In our tests on 11 semiconductors with no atom heavier than tellurium, r²SCAN's split-off energies were typically 5% under the measured ones (in Carrier and Wei, arXiv:cond-mat/0403409), while its gaps are usually too narrow, and its spin splittings have had only one test against measurement (Sakano et al., arXiv:1205.3005)."}, "notes": ["The bands, and so the gap, were made self-consistent with spin–orbit coupling, with no atom moved.", "The crystal has an inversion, which with time reversal keeps every level twofold, so no band's spins are split.", "Coordinates of k are in the reciprocal axes of the conventional cell.", "The remaining notes are on the crystal's structure and ground state.", "The gap in r²SCAN is typically 20 to 30% too narrow, by our tests."], "values": {"r²SCAN_gap_without_the_coupling_eV": 3.86, "r²SCAN_gap_with_the_coupling_eV": 3.86, "valence_top_at": "near k = (0.31, 0.31, 0)", "conduction_bottom_at": "zone-boundary point k = (0.5, 0.5, 0)", "valence_spin_splitting_meV": 0, "valence_spin_splitting_coefficient_α_eV_Å": 0, "conduction_spin_splitting_meV": 0, "conduction_spin_splitting_coefficient_α_eV_Å": 0}, "structure": {"cell": {"a": 4.4, "c": 14.154}, "sites": [["K", "4e", 0, 0, 0.3515], ["Ca", "2a", 0, 0, 0], ["H", "4c", 0, 0.5, 0], ["H", "4e", 0, 0, 0.1616]], "relaxed_in": "r²SCAN", "starting_structure": "a calculated one, made by putting other elements into a structure from the Materials Project or the Crystallography Open Database and relaxing it with the learned potential PET-OMat"}, "ground_state": {"method": "r²SCAN", "program": "dft", "energy_above_hull_meV_per_atom": 28, "magnetic_order": "none"}, "notes_on_the_results": {"notes": ["Without the coupling, neither edge is a threefold level that lies clear of the other bands, so no split-off energy is given."]}, "run_times": {"this_property": ["r²SCAN+SOC single point with band energies (7 atoms, 75 k-points, with a search for the band edges over many further k-points): 12 s on 16 vCPUs (Intel Xeon)."]}}